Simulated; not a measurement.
{"formula": "Ta3Rh2Pt3", "space_group": "Immm", "property": "electric field gradients and quadrupole couplings", "method": {"name": "r²SCAN", "program": "dft", "known_error": "These runs use's own PAW data, which differ from the ground state's."}, "notes": ["The gradients are for atoms at rest. Vzz is the tensor's principal value of largest size. A coupling is the size of eQVzz/h, for the isotope's tabulated quadrupole moment Q (Stone, IAEA, INDC(NDS)-0833, 2021). A site's number counts its element's sites in the structure's order.", "Spin–orbit coupling is left out, which can move the gradients at and beside Ta and Pt. In our tests it moved some heavy elements' by next to nothing, and Bi's in Bi₂Se₃ by over half."], "caution": "Some of these results are doubtful; see the notes after them.", "structure": {"cell": {"a": 3.975, "b": 3.986, "c": 15.749}, "sites": [["Ta", "2a", 0, 0, 0], ["Ta", "4j", 0.5, 0, 0.136], ["Rh", "4i", 0, 0, 0.2517], ["Pt", "2c", 0.5, 0.5, 0], ["Pt", "4j", 0.5, 0, 0.3774]], "relaxed_in": "r²SCAN", "starting_structure": "a calculated one from the Alexandria database"}, "values": {"sites": {"Ta1": {"Vzz_1e21_V_per_m2": 2.56, "asymmetry": 0.1, "isotope": "181Ta", "quadrupole_coupling_size_MHz": 196, "highest_NQR_line_MHz": 42.0}, "Ta2": {"Vzz_1e21_V_per_m2": 1.61, "asymmetry": 0.3, "isotope": "181Ta", "quadrupole_coupling_size_MHz": 123, "highest_NQR_line_MHz": 26.1}, "Rh": {"Vzz_1e21_V_per_m2": 1.24, "asymmetry": 0.43}, "Pt1": {"Vzz_1e21_V_per_m2": -8.58, "asymmetry": 0.02, "Vzz_axis": "along b"}, "Pt2": {"Vzz_1e21_V_per_m2": 5.87, "asymmetry": 0.16, "Vzz_axis": "along b"}}}, "ground_state": {"method": "r²SCAN", "program": "dft", "energy_above_hull_meV_per_atom": 53, "magnetic_order": "none"}, "notes_on_the_results": {"notes": ["By Löwdin's projections in the DFT code, Pt1's d orbitals hold 8.83 electrons, and dxy + dx²−y² − (dxz + dyz)/2 − dz² is +0.02, with z along the axis of Vzz; Pt2's d orbitals hold 8.84 electrons, and dxy + dx²−y² − (dxz + dyz)/2 − dz² is +0.05, with z along the axis of Vzz. These counts move charge from anions to cations, so they compare only between sites with like neighbours, and to about 0.03 electron. A positive imbalance makes Vzz more positive, but uneven p orbitals, which aren't counted, often outweigh it.", "The gradient at Pt1 and Pt2 is what is left of large parts that cancel.", "At Ta1, Ta2 and Rh, a coarser mesh of k-points may change the gradient by up to a quarter, or by 0.04 × 10²¹ V/m² where it is small.", "We haven't compared a gradient at Pt1 and Pt2 with measurement, so the known error doesn't cover it."]}, "run_times": {"this_property": ["r²SCAN single point with electric field gradients (8 atoms, 3,087 k-points): 1.9 min on 4 vCPUs (Intel Xeon).", "r²SCAN single point with electric field gradients on a coarser k-mesh as a check (8 atoms, 1,600 k-points): 2.7 min on 4 vCPUs (Intel Xeon).", "r²SCAN single point (8 atoms, 800 k-points): 31 s on 4 vCPUs (AMD EPYC).", "Together these used 21 vCPU-minutes."]}}